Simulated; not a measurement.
{"formula": "Nb3Ga2", "space_group": "P4/mbm", "property": "plasma frequency and Fermi velocity", "method": {"name": "r²SCAN", "program": "The DFT code and BoltzTraP2 26.3.1", "known_error": "In our tests on 28 metals, its plasma frequencies missed the measured ones by 13% in the median and were mostly too high, most of all in the magnets Fe and FeSn, at 1.7 and 2.6 times the measured."}, "notes": ["BoltzTraP2 interpolated the bands from 315 irreducible k-points. The sums over the Fermi surface are at 300 K, without spin–orbit coupling. The plasma frequency is Drude's, unscreened. All electrons are taken to have one mean free path λ, which isn't calculated. Correlations that make electrons heavier are left out."], "structure": {"cell": {"a": 6.908, "c": 3.507}, "sites": [["Nb", "2a", 0, 0, 0], ["Nb", "4h", 0.1755, 0.6755, 0.5], ["Ga", "4g", 0.3746, 0.8746, 0]], "relaxed_in": "r²SCAN", "starting_structure": "a measured one from the Crystallography Open Database"}, "values": {"plasma_frequency_eV": 3.71, "rms_fermi_velocity_1e5_m_per_s": 4.9, "resistivity_times_mean_free_path_1e-16_ohm_m2": 18.2, "lowest_plasma_frequency_eV": 3.12, "highest_plasma_frequency_eV": 4.68, "resistivity_times_mean_free_path_along_best_axis_1e-16_ohm_m2": 11.6, "resistivity_times_mean_free_path_along_worst_axis_1e-16_ohm_m2": 25.4}, "ground_state": {"method": "r²SCAN", "program": "dft", "energy_above_hull_meV_per_atom": 0, "magnetic_order": "none"}, "notes_on_the_results": {"notes": ["The plasma frequency is 3.12 eV in the ab plane and 4.68 along c, with a root mean square of 3.71.", "The resistivity times λ is 25.4 × 10⁻¹⁶ Ω m² in the ab plane and 11.6 along c, with a harmonic mean of 18.2."]}, "run_times": {"this_property": ["r²SCAN single point with band energies (10 atoms, 252 k-points, bands at 60 k-points): 26 s on 4 vCPUs (AMD EPYC).", "r²SCAN single point with band energies, 4 runs (10 atoms, 252 k-points): from 6 s (bands at 130 k-points) to 26 s (bands at 320 k-points) on 16 vCPUs (AMD EPYC), summing to 49 s.", "BoltzTraP2, band interpolation and Boltzmann transport, 3 runs (10 atoms): from 3 s (9 bands, 60 irreducible k-points) to 4 s (9 bands, 315 irreducible k-points) on 4 vCPUs (Intel Xeon), summing to 10 s.", "Together these used 15 vCPU-minutes."]}}